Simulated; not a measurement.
{"formula": "Ag2InSnSe4", "space_group": "Pmn2_1", "property": "band gap", "method": {"name": "HSE06, without phonons or spin–orbit coupling, but for the values that name the coupling", "program": "dft", "known_error": "In our tests HSE06 closed several narrow gaps, of up to 0.3 eV, and an optical one of 0.75 eV. A zero can also be false where the real crystal has a lower symmetry."}, "notes": ["The calculation keeps the crystal's symmetry, so it could miss a gap that needs orbitals or charges to order, or atoms to pair."], "structure": {"cell": {"a": 9.107, "b": 7.207, "c": 6.85}, "sites": [["Ag", "4b", 0.2514, 0.1882, 0], ["In", "2a", 0, 0.6612, 0.0039], ["Sn", "2a", 0, 0.3101, 0.5178], ["Se", "2a", 0, 0.3208, 0.1295], ["Se", "2a", 0, 0.663, 0.6203], ["Se", "4b", 0.236, 0.8326, 0.1157]], "relaxed_in": "r²SCAN+rVV10", "starting_structure": "a calculated one from the Alexandria database"}, "values": {"band_gap_eV": 0.0, "band_gap_with_spin_orbit_eV": 0.0}, "ground_state": {"method": "r²SCAN+rVV10", "program": "dft", "energy_above_hull_meV_per_atom": 89, "band_gap_eV": 0.0, "band_gap_with_spin_orbit_eV": 0.0, "magnetic_order": "none"}, "notes_on_the_results": {"notes": ["When HSE06 is made self-consistent with spin–orbit coupling, there is still no gap."]}, "run_times": {"this_property": ["HSE06 single point with band energies (16 atoms, 32 k-points, bands at 5 k-points): 55 s on 32 vCPUs (Intel Xeon).", "HSE06 single point (16 atoms, 32 k-points): 35 s on 32 vCPUs (Intel Xeon).", "r²SCAN+SOC single point with band energies (16 atoms, 72 k-points, with a search for the band edges over many further k-points): 88 s on 16 vCPUs (AMD EPYC).", "HSE06+SOC single point with band energies (16 atoms, 32 k-points, bands at 1 k-point): 16 min on 8 vCPUs (AMD EPYC).", "r²SCAN single point (16 atoms, 24 k-points): 20 s on 4 vCPUs (AMD EPYC).", "r²SCAN single point (16 atoms, 200 k-points): 30 s on 16 vCPUs (AMD EPYC).", "r²SCAN single point with band energies (16 atoms, 96 k-points, bands at 116 k-points): 34 s on 16 vCPUs (AMD EPYC).", "Together these used 3.6 vCPU-hours."]}}